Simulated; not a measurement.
{"molecule": "PbOCl2", "what": "The cross section and rate for the ionisation of dichlorooxolead by electrons, with its polarisability, in the gas", "formula": "Cl2OPb", "about": "Each species is calculated as one molecule in vacuum, in its lowest form found. Molecules are chosen to fill series, and some have never been made.", "series": ["The ions of MOCl2, in the gas", "The ions of PbOClₙ, in the gas"], "method": {"structure": "The lowest form found of the neutral, a singlet, from starts that the learned potential OrbMol-v2 proposed. It was relaxed in ωB97X-D3(BJ), in PySCF.", "cross_section": "The binary-encounter-Bethe (BEB) model of Kim and Rudd (Phys. Rev. A 50, 3954), a formula with no fitted constant, on the binding and kinetic energies of Hartree–Fock orbitals from PySCF 2.15.1. Those are in def2-TZVP. The level with the largest share (46%) of the orbital that ωB97X-D3(BJ)'s ion lacks is moved to ωB97M-V's vertical ionisation energy, as is any that lies above that, and the others keep Hartree–Fock's energies, which are often too deep. The rates depend strongly on those levels, so they're rougher than the peak. It's the total over all the ions that a collision gives, but leaves out excitation followed by autoionisation. Orbitals of like energies are listed together. Atoms beyond Ne have that basis uncontracted, and SBKJC core potentials, after Huo and Kim (Chem. Phys. Lett. 319, 576). Ionisation from those cores is left out. Pb's 5d shell would add 13% to PbF2's peak.", "on_G₀W₀'s_levels": "The same sum, on ωB97X-D3(BJ)'s orbitals in that basis, with their binding energies from PySCF's G₀W₀ (density-fitted, by analytic continuation), and with no level moved. Each estimates a band of the photoelectron spectrum, without spin–orbit coupling, though beyond about 20 eV a real band often breaks up into satellites. Levels that DFT puts deeper than 40 eV only keep DFT's energies, and are marked so. A level's make-up is Löwdin's, in the free atoms' orbitals.", "dipole_and_polarisability": "ωB97M-V without its VV10 term, in PySCF, with all electrons in x2c-TZVPPall and diffuse functions. The polarisability is the electronic part alone, from the dipole in small static fields."}, "checks_against_measurements": ["On 13 measured peak cross sections of main-group molecules (etchants, CO2 and halides of Si, Ga, Ge and Sn), BEB on Hartree–Fock's levels is off by a mean of 1.54 Å² (20.6%), and it misses the limits that were set beforehand (20% in values, 50% in their differences, and 85% of those with the right sign). Its mean signed error is -9.8%, and its largest is 3.71 Å². Its differences between related molecules are 38% off, and 10 of the 11 that are clearly not zero have the right sign. On those 13, BEB on G₀W₀'s levels is off by 22.7%, and misses the limits too. On 7 more (alcohols, oxides of nitrogen and C2H2), which are too few to judge, the two are off by 12.5% and 20.6%, or 16.1% and 19.5% with a rough value for SiMe4.", "The rates, and the cross sections away from the peak, aren't checked.", "On 240 measured photoelectron bands up to 20 eV, of 50 small closed-shell molecules with no metal (matched in order), G₀W₀ is off by a mean of 0.24 eV (1.6%) and at most 1.0 eV, which passes the limit of 3% that was set beforehand. On 58 measured first bands of closed shells, many with heavy atoms, G₀W₀ is off by a mean of 0.15 eV (1.3%) and at most 0.5 eV, which passes the limit of 3% that was set beforehand. Radicals' aren't checked.", "On 16 measured polarisabilities (of hydrides, halides, three metallocenes and OsO4), ωB97M-V is off by a mean of 0.31 Å³ (3.6%), which passes the limit of 6% that was set beforehand, as do its trends. It had no case like this one, so this counts as unchecked."], "vertical_ionisation_energy_eV": {"ωB97M-V": 10.22, "PBE0-D3(BJ)": 10.14, "r²SCAN-D4": 10.19, "B2GP-PLYP-D3(BJ)": 10.44, "CCSD(T)": 10.45}, "Hartree–Fock_orbitals_[binding_eV,kinetic_eV,electrons]": [[12.4, 35.2, 2], [12.9, 35.9, 2], [13.1, 49.3, 2], [13.2, 40.2, 2, "moved to the ionisation energy"], [13.3, 22.9, 2], [14.0, 23.6, 2], [14.0, 28.7, 2], [14.6, 28.8, 2], [18.7, 19.2, 2], [30.0, 14.5, 4], [33.5, 75.1, 2], [560.0, 794.8, 2]], "BEB_cross_section_Å²": {"12 eV": 0.197, "15 eV": 1.24, "20 eV": 3.87, "30 eV": 7.37, "50 eV": 10.2, "70 eV": 10.8, "100 eV": 10.5, "200 eV": 8.27, "500 eV": 4.8, "1000 eV": 2.9}, "its_peak": {"eV": 73, "Å²": 10.8}, "BEB_rate_coefficient_for_Maxwellian_electrons_m³_per_s": {"kT = 2 eV": {"value": 1.8e-16, "with_the_methods'_highest_and_lowest_ionisation_energies": [1.7e-16, 1.9e-16]}, "kT = 3 eV": {"value": 1.8e-15, "with_the_methods'_highest_and_lowest_ionisation_energies": [1.7e-15, 1.8e-15]}, "kT = 5 eV": {"value": 1.3e-14, "with_the_methods'_highest_and_lowest_ionisation_energies": [1.3e-14, 1.3e-14]}, "kT = 10 eV": {"value": 7.3e-14, "with_the_methods'_highest_and_lowest_ionisation_energies": [7.2e-14, 7.3e-14]}}, "on_G₀W₀'s_levels": {"G₀W₀_levels_[binding_eV,kinetic_eV,electrons,make-up]": [[10.9, 55.4, 4, "86% O 2p"], [12.2, 35.5, 2, "62% Cl 3p, 32% O 2p"], [12.3, 24.6, 2, "99% Cl 3p"], [12.6, 23.2, 2, "100% Cl 3p"], [13.1, 22.4, 2, "82% Cl 3p"], [13.2, 28.4, 2, "69% Cl 3p"], [13.7, 22.8, 2, "77% Cl 3p"], [17.5, 21.2, 2, "41% Pb 6s, 33% Cl 3p"], [25.4, 14.9, 2, "91% Cl 3s"], [25.9, 17.0, 2, "80% Cl 3s"], [27.6, 71.2, 2, "79% O 2s"], [523.3, 793.9, 2, "100% O 1s", "DFT's"]], "BEB_cross_section_Å²": {"12 eV": 0.166, "15 eV": 1.7, "20 eV": 4.63, "30 eV": 8.47, "50 eV": 11.5, "70 eV": 12.0, "100 eV": 11.6, "200 eV": 9.01, "500 eV": 5.21, "1000 eV": 3.13}, "its_peak": {"eV": 70, "Å²": 12.0}, "BEB_rate_coefficient_for_Maxwellian_electrons_m³_per_s": {"kT = 2 eV": 2.2e-16, "kT = 3 eV": 2.2e-15, "kT = 5 eV": 1.6e-14, "kT = 10 eV": 8.4e-14}, "agreement": "Its first level, at 10.82 eV, is 6% above ωB97M-V's vertical ionisation energy. Its peak is 11% above that on Hartree–Fock's levels, and its rate at kT = 3 eV is 22% above theirs."}, "in_ωB97M-V": {"dipole_moment_D": 1.57, "mean_polarisability_Å³": 11.4}, "atoms_in_ωB97X-D3(BJ)_Å": "Pb 0.000 0.000 0.000; O 0.509 -1.155 -1.409; Cl -0.166 2.363 0.044; Cl -0.645 -0.499 2.225", "run_times": ["ωB97X-D3(BJ) relaxations of a neutral species, with its vibrations, and its single points in four functionals and with spin–orbit coupling, and its ions at that structure, its Hartree–Fock orbitals and its dipole in small fields, in PySCF (4 atoms): 391 s on 4 vCPUs (Intel Xeon).", "ωB97X-D3(BJ) single points of a neutral and its cation, with the neutral's Hartree–Fock orbitals and G0W0 levels, in PySCF (4 atoms): 61 s on 4 vCPUs (AMD EPYC)."]}